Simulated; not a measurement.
{"formula": "VMo2Si6", "space_group": "C222", "property": "electron–phonon coupling and superconductivity", "method": {"name": "An attempt at harmonic phonons and their coupling to the electrons by linear response in r²SCAN, without spin–orbit coupling, and then at the isotropic Eliashberg equations, with an assumed μ* of 0.13, the conventional value (arXiv:cond-mat/9604124), which we take at the phonons' root mean square energy", "program": "dft", "known_error": "In our tests on 39 superconductors it gave 0.3 to 5.5 times the measured transition temperature, and typically 1.3 times, on 20 its λ was typically 1.5 times the value inferred from experiment, and a few metals that hardly superconduct, or don't, got transitions of up to 12 K."}, "notes": ["The DFT code relaxed the crystal again in r²SCAN, where its volume is the same. Linear response gave its harmonic phonons and their coupling to the electrons, on a mesh that stands for a supercell 11 Å wide. The electrons' smearing of 0.4 eV, with which the phonons were calculated, can hide a weak charge-density wave. For the sums over the Fermi surface, the phonons and their coupling were interpolated onto a much denser mesh.", "With an eighth of the points on the mesh for the Fermi surface, λ comes out within 1%. The full mesh's density of states is within 3% of the converged one. The phonons' own mesh wasn't refined. At q = (0, 0, 0.5), q = (0, 1, 0.5) and q = (0.5, 0.5, 0.5) in the reciprocal axes of the cell that is given, where a distortion would double the primitive cell, the phonons are merely interpolated, so an instability there could be missed."], "caution": "Some of these results are doubtful; see the notes after them.", "values": {"electron_phonon_coupling_lambda": null, "superconducting_temperature_K": null}, "structure": {"cell": {"a": 4.579, "b": 7.955, "c": 6.448}, "sites": [["V", "2a", 0, 0, 0], ["Mo", "4k", 0.25, 0.25, 0.6662], ["Si", "4g", 0, 0.3389, 0], ["Si", "8l", 0.2473, 0.4194, 0.3286]], "relaxed_in": "r²SCAN", "starting_structure": "a calculated one from the Alexandria database"}, "ground_state": {"method": "r²SCAN", "program": "dft", "energy_above_hull_meV_per_atom": 20, "magnetic_order": "antiferromagnetic", "kind_of_order_is_decided_in_this_method": false}, "notes_on_the_results": {"notes": ["No value is given. The ground state has moments, which a run in PBEsol didn't keep, and this calculation is of the crystal without them.", "The run's numbers follow all the same. They may be far off.", "Coupling: λ = 0.22, with 0.26 states per eV per atom at r²SCAN's Fermi level. The phonons that couple have a logarithmic mean of 30.7 meV and a root mean square of 34.1 meV, so λ⟨ω²⟩ = 259 meV². That product goes inversely as the mass of the atoms that move, so it weighs light atoms most, and compares the strength of scattering only between crystals of like masses. The highest phonon is 57.1 meV.", "Phonons under 30.1 meV give half of λ. By wavevector, the 34% of the zone that couples most strongly gives half. The three lowest of the 27 branches give 27%. By the atoms that move, V gives 0.02, Mo gives 0.08 and Si gives 0.12.", "Transition: the isotropic Eliashberg equations give none down to 0.1 K with an assumed repulsion of μ* = 0.13, or even 0.10.", "The coupling makes the electrons 1 + λ = 1.22 times as heavy, and with that their heat capacity over the temperature is γ = 6.73 mJ/(mol K²) per formula unit. The bands alone give a plasma energy of E = 2.6 eV and a Fermi speed of v = 0.36 × 10⁶ m/s, in the mean over directions. With no isotropic transition, no gap, penetration depth or coherence length is given.", "The remaining notes are on the crystal's structure and ground state.", "The magnetic order is undecided, since the lowest states are too close to rank with confidence. Only some starts reach its moments, and DFT often gives such a metal moments that the real one lacks, so this one's may not be real."]}, "run_times": {"this_property": ["r²SCAN single point, 2 runs (9 atoms): 5 s (90 k-points) and 14 s (768 k-points) on 4 vCPUs (AMD EPYC).", "r²SCAN relaxation (9 atoms, 320 k-points, 3 steps): 5 s on 16 vCPUs (Intel Xeon).", "r²SCAN DFPT electron–phonon coupling with its ground state, Boltzmann resistivity and Eliashberg equations (9 atoms, 432 k-points, 16-point q-mesh, 8,192-point fine k- and q-mesh): 37 min on 60 vCPUs (Intel Xeon).", "Together these used 37 vCPU-hours."]}}